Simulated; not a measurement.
{"formula": "Cu6Br5Cl", "space_group": "P3m1", "property": "spin–orbit splittings at the band edges", "method": {"name": "r²SCAN with spin–orbit coupling", "program": "dft", "known_error": "In our tests on 11 semiconductors with no atom heavier than tellurium, r²SCAN's split-off energies were typically 5% under the measured ones (in Carrier and Wei, arXiv:cond-mat/0403409), while its gaps are usually too narrow, and its spin splittings have had only one test against measurement (Sakano et al., arXiv:1205.3005)."}, "notes": ["The bands, and so the gap, were made self-consistent with spin–orbit coupling, with no atom moved.", "Coordinates of k are in the reciprocal axes of the conventional cell.", "The remaining notes are on the crystal's structure and ground state.", "r²SCAN binds monovalent Cu in halides too weakly against divalent Cu and the metal, by 0.3 to 0.5 eV for each Cu atom in our tests against measurement. So it makes the real CuCl, CuBr and CuI unstable, and halides with less Cu too stable.", "r²SCAN+rVV10 puts Cu's and Ag's filled d levels too high, so such a compound's gap is typically 1 to 2 eV too narrow, and can close."], "caution": "Some of these results are doubtful; see the notes after them.", "structure": {"cell": {"a": 3.851, "c": 19.73}, "sites": [["Cu", "1a", 0, 0, 0], ["Cu", "1a", 0, 0, 0.3238], ["Cu", "1a", 0, 0, 0.6605], ["Cu", "1b", "1/3", "2/3", 0.594], ["Cu", "1b", "1/3", "2/3", 0.9336], ["Cu", "1c", "2/3", "1/3", 0.2529], ["Br", "1a", 0, 0, 0.5359], ["Br", "1a", 0, 0, 0.8754], ["Br", "1b", "1/3", "2/3", 0.0582], ["Br", "1b", "1/3", "2/3", 0.7187], ["Br", "1c", "2/3", "1/3", 0.3802], ["Cl", "1a", 0, 0, 0.2068]], "relaxed_in": "r²SCAN+rVV10", "starting_structure": "a calculated one, made by putting other elements into a structure from the Materials Project or the Crystallography Open Database and relaxing it with the learned potential PET-OMat"}, "values": {"r²SCAN_gap_without_the_coupling_eV": 1.4, "r²SCAN_gap_with_the_coupling_eV": 1.39, "valence_top_at": "near k = (0.08, 0.06, 0.01)", "conduction_bottom_at": "Γ", "valence_spin_splitting_meV": 10, "conduction_spin_splitting_meV": 0, "conduction_spin_splitting_coefficient_α_eV_Å": 0.05}, "ground_state": {"method": "r²SCAN+rVV10", "program": "dft", "energy_above_hull_meV_per_atom": 51, "magnetic_order": "none"}, "notes_on_the_results": {"notes": ["r²SCAN's gap with the coupling, 1.39 eV, is well under HSE06's with spin–orbit coupling, 2.63, which can make the spin splittings many times too large.", "Without the coupling, neither edge is a threefold level that lies clear of the other bands, so no split-off energy is given.", "Spins at the valence edge: the band's two branches lie 9.8 meV apart. The edge is a valley away from the k-points at which time reversal makes them meet, so it has no linear coefficient.", "Spins at the conduction edge: the band's two branches lie within 1 meV of each other. Near Γ they part by 2αk, with a linear coefficient α of 0.05 eV Å across [0 0 1] and next to nothing along it. The spins circle round the point at right angles to k, in Rashba's pattern. Their component along any one axis makes up at most 50% of their squared length, with each direction of k weighted by its splitting squared. Rashba's pattern makes up 100% of the spins' squared length, with the same weights."]}, "run_times": {"this_property": ["r²SCAN single point, 2 runs (12 atoms): 12 s (36 k-points) and 44 s (200 k-points) on 4 vCPUs (Intel Xeon).", "r²SCAN single point with band energies, 3 runs (12 atoms, 36 k-points): from 17 s (bands at 21 k-points) to 31 s (bands at 56 k-points) on 4 vCPUs (Intel Xeon), summing to 76 s.", "r²SCAN+SOC single point with band energies (12 atoms, 36 k-points, with a search for the band edges over many further k-points): 31 s on 16 vCPUs (AMD EPYC).", "Together these used 17 vCPU-minutes."]}}